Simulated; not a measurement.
{"what": "Modifying a surface, as before an etch: O replaced by 2 Br, on bare α-Al₂O₃(0001)", "coverage": "1 exchange in the cell, which is 0.7 per nm², or 1/7 for each (1×1) cell of the unreconstructed face", "series": "The coverage changes, through 1, 4 and 7 in the cell.", "method": "Plane-wave PAW DFT in our DFT code, with a smooth cutoff centred on 570 eV, a Γ-centred 2×2 mesh, a dipole correction, and Gaussian smearing of 0.02 eV, extrapolated to zero. Slabs and gases were relaxed in r²SCAN+rVV10. RPBE, rev-vdW-DF2 and HSE06 are single points on the r²SCAN+rVV10 structures and lattice, and of those only rev-vdW-DF2 has dispersion. The cell keeps the untreated lattice, so a modified layer can be strained. Energies have no zero-point, thermal or spin–orbit terms, and none is a barrier. Each slab's energy had a search for lower electronic states, spin-polarised ones included (a lighter one in HSE06). Each gas is the lowest of a few shapes, in each functional's own lowest spin, which needn't be the measured ground state.", "starting_surface": "Al₅₆O₈₄, over 137.0 Å². The slab was cut from the bulk crystal, with 4 Al–O₃–Al layers, of which the lowest is held. Its back is bare and relaxed.", "search": "Basin hopping with short anneals, on the learned potentials PET-MAD-XS and PET-MAD-S (1.6), which have no spin, tried 5,383 structures, with the added atoms on the surface, in its bonds and beneath it. The lowest structures at a neighbouring coverage (after a further search) and with other added elements were also tried here, first on a learned potential. The surface's own atoms could move, but none was added or lost beyond the exchange, which fixes only the net composition. A structure didn't count if a molecule had come off, if two like added atoms had bonded, if one lay among the held atoms, or if it stood over 6 Å above the starting top. DFT calculated 9 of them and relaxed 7, with PET-MAD-S choosing the optimiser's steps. The lowest in this cell needn't be the real surface's form, nor one that it can reach.", "known_errors": "This surface's values haven't been checked against measurements. On elemental metals, r²SCAN+rVV10 overbound 14 measured adatoms by a mean 12% of their bonds (0.41 eV), and RPBE erred by 5%. Against nine measured enthalpies of reactions among main-group gases, the bare electronic energies were off by a mean 2% (0.16 eV) in r²SCAN+rVV10, 8% in RPBE, 5% in rev-vdW-DF2 and 2% in HSE06. Against four of tungsten's fluorides, which also lack spin–orbit coupling, r²SCAN+rVV10 overbound by a mean 7% (0.9 eV). Removal energies haven't been checked against measurements, and aren't etch rates. They can jump by several eV between coverages, with how well the hole heals. Of about 1,600 whose remaining atoms another calculation also reached, a fifth were over 10% lower with the rest in its lowest known form. RPBE's removal energies can be far below the others'. In one test each on Si, TiN and HfO₂, relaxing the slabs in RPBE at its own volume raised them by 1, 5 and 19% (up to 0.65 eV), which closed under a fifth of that difference. A second search, twice as hard and from another seed, ended over 0.05 eV a cell above or below the first in 3 of 78 plain overlayers, and in 33 of 76 rebuilt layers. Those 33 differed by a median 3% of the mean reaction energy (0.04 eV), and four by over 10%. On the same structures and one k-point, VASP differed from our DFT code by a mean 0.7% in both 173 reaction energies (0.01 eV) and 100 removal energies (0.03 eV). Lower structures can still have been missed. A rebuilt layer's shift of levels depends on the structure that its search ended in, which all the methods share. In 76 such layers a second search moved it by a mean 22% (0.24 eV) in r²SCAN+rVV10, and by up to 2 eV, with a change of sign. It moved 78 plain overlayers' shifts by a mean 4%, and seven of those by 0.05 to 0.5 eV.", "lowest_structure_in_r²SCAN+rVV10": "Back bonds broken in the cell, besides those of the atoms that were exchanged: 0. Added atoms that lie beneath a neighbour: 0. Atoms other than H, N, O, S and halogens that lie over 1.2 Å from the starting places that they best match: 1 Al (up to 1.5 Å). New bonds among the surface's own atoms: 1 Al–O.", "reaction_energies_eV (negative is downhill)": [{"reaction": "O(surface) + 2 HBr(g) → 2 Br(surface) + H₂O(g)", "mean_from_the_starting_surface": {"r²SCAN+rVV10": -1.66, "RPBE": -1.95, "rev-vdW-DF2": -1.67, "HSE06": -1.65}, "methods_on_its_sign": "they agree"}, {"reaction": "O(surface) + Br₂(g) → 2 Br(surface) + 1/2 O₂(g)", "mean_from_the_starting_surface": {"r²SCAN+rVV10": -0.23, "RPBE": -0.53, "rev-vdW-DF2": -0.13, "HSE06": -0.12}, "methods_on_its_sign": "they agree"}], "the_modified_layer": {"about": "All in r²SCAN+rVV10, as means over each group. For the surface's own atoms, two numbers are the values before and after the modification. Bonds are judged by distance. A back bond joins two of the starting surface's atoms, other than H and terminal groups, and counts as broken once it's 25% longer or another atom has gone into it. ICOHP (more negative for a stronger covalent bond, and not a bond energy) and the bond order ICOBI come from our DFT code's own, still provisional projection, and compare only between bonds of the same elements. Bader's charges are left out where their basins are in doubt. Löwdin's depend on the projection, and show only trends.", "added_atoms": [{"atoms": "2 Br, bonded to 1 Al", "height_over_those_Å": 2.23, "Bader_charge_e": -0.82, "Löwdin_charge_e": -0.28, "Br–Al": {"length_Å": 2.261, "ICOHP_eV": -7.23, "ICOBI": 0.95}}], "lowest_and_highest_added_atom_over_the_starting_top_Å": [2.82, 2.96], "mean_distance_to_the_nearest_like_added_atom_Å": {"Br": 4.02}, "the_surface's_atoms": [{"atoms": "2 Al, bonded to 1 Br of the added atoms", "rise_Å": 0.66, "Bader_charge_e": [2.55, 2.54], "change_of_Löwdin_charge_e": -0.26, "back_bonds_an_atom": {"before": 3.0, "kept": 2.5, "lost_in_the_exchange": 0.5, "new": {"O": 0.5}}, "kept_back_bonds": {"to": "O", "length_Å": [1.687, 1.762], "ICOHP_eV": [-6.94, -5.83], "ICOBI": [0.701, 0.56]}}], "broken_back_bonds_in_the_cell": 0}, "levels_eV": {"about": "The edges are the highest filled and lowest empty levels on the mesh, from the vacuum over the top face. The whole slab's are often states of its untreated back. They are a thin slab's, which may be surface states, and aren't the bulk's ionisation energy or electron affinity.", "edges": {"r²SCAN+rVV10": {"before": {"whole_slab": [-6.65, -1.29]}, "after": {"whole_slab": [-6.87, -2.67]}}, "HSE06": {"before": {"whole_slab": [-7.37, -1.19]}, "after": {"whole_slab": [-7.39, -2.48]}}}, "rise_of_the_vacuum_level_over_the_held_atoms'_potential": {"r²SCAN+rVV10": 1.27, "RPBE": 1.26, "rev-vdW-DF2": 1.21, "HSE06": 1.3}}, "other_structures": {"others_that_r²SCAN+rVV10_relaxed_to_within_0.01_to_0.2_eV_a_cell": 4, "some_with_other_sites_or_bonds (which needn't be the next lowest)": [{"r²SCAN+rVV10_energy_above_this_one_eV_a_cell": 1.49, "added_atoms": "2 Br bonded to 1 Al. Broken bonds of the surface's own: 1. New ones: 1."}]}, "structure": {"about": "Relaxed in r²SCAN+rVV10, in Cartesian Å, and without its 63 deepest atoms.", "cell": [[12.576, 0.0, 0.0], [-6.288, 10.891, 0.0], [0.0, 0.0, 26.0]], "added": ["Br 1.12 1.83 11.72", "Br -4.49 8.76 11.58"], "others": ["Al 1.14 1.33 9.54", "Al -4.52 8.80 9.30", "Al 8.98 4.13 8.85", "Al 3.57 10.36 8.83", "Al 4.44 5.66 8.81", "Al 5.36 1.05 8.81", "O -4.83 10.52 8.74", "Al -0.02 7.26 8.74", "O -1.98 3.58 8.66", "O 9.60 1.14 8.66", "O 7.68 3.08 8.64", "O 2.27 9.29 8.64", "O -0.34 1.45 8.63", "O -1.28 6.14 8.63", "O -0.30 8.92 8.63", "O 6.94 0.46 8.62", "O 6.03 5.12 8.62", "O 5.06 2.71 8.62", "O 8.71 5.78 8.61", "O 4.19 7.32 8.61", "O -2.22 10.87 8.60", "O 5.13 9.76 8.60", "O -3.00 8.25 8.58", "O 3.08 4.64 8.58", "O 6.82 7.80 8.58", "O 2.41 1.96 8.56", "O 1.53 6.59 8.55", "Al 3.51 3.08 7.78", "Al -1.85 9.33 7.78", "Al 7.17 6.25 7.78", "Al 8.09 1.56 7.77", "Al 2.69 7.80 7.76", "Al 6.25 10.83 7.68", "Al -1.06 4.69 7.63", "Al 10.85 2.05 7.57", "Al 5.41 8.28 7.49", "Al -2.76 6.79 7.49", "Al 0.87 9.87 7.49", "Al 6.26 3.64 7.48", "Al 2.70 0.52 7.39", "Al 1.90 5.25 7.26", "O -0.59 3.24 6.55", "O 0.22 5.59 6.52", "O 9.21 2.53 6.51", "O -1.51 7.87 6.50", "O 8.36 0.11 6.49", "O 1.28 8.25 6.49", "O 6.68 2.04 6.48", "O 4.68 4.10 6.48", "O 7.45 4.77 6.48", "O 3.80 8.75 6.48", "O -0.70 10.31 6.48", "O 11.17 0.49 6.47", "O 5.79 6.70 6.47", "O 2.17 3.61 6.47", "O 6.56 9.44 6.46", "O -3.20 9.82 6.45", "O 3.87 1.67 6.45", "O 8.30 7.17 6.44", "O -2.32 5.16 6.44", "O 1.11 0.92 6.44", "O 3.01 6.36 6.41", "Al 0.89 2.57 5.63", "Al -4.50 8.80 5.62", "Al 3.59 10.38 5.60", "Al 8.95 4.13 5.60", "Al 5.39 1.04 5.59", "Al -0.01 7.28 5.58", "Al 4.53 5.71 5.57", "Al 8.09 1.55 5.19", "Al 7.20 6.22 5.18", "Al -1.81 9.35 5.18", "Al 3.60 3.12 5.17", "Al 2.71 7.80 5.16", "Al -6.28 10.88 5.15", "Al -0.91 4.65 5.12"]}, "run_times": ["r²SCAN+rVV10 relaxation of the starting surface in our DFT code, with other functionals' single points (140 atoms): 652 s on 16 vCPUs (AMD EPYC).", "r²SCAN+rVV10 relaxations of a gas in our DFT code, with other functionals' single points, 4 runs (2 to 3 atoms): 143 to 800 s each on 8 vCPUs (AMD EPYC).", "relaxations with the treatment undone, on the learned potential PET-MAD-S (1.6): 170 s on 16 vCPUs (AMD EPYC 9755).", "HSE06 single points in our DFT code, from r²SCAN+rVV10's states, 2 runs (140 to 141 atoms): 30 to 32 s each on one H200.", "basin hopping on the learned potentials PET-MAD-XS and PET-MAD-S (1.6), 3 runs (141 atoms): 1,674 to 2,399 s each on 16 vCPUs (AMD EPYC, Intel Xeon).", "r²SCAN+rVV10 relaxations of a coverage's candidates in our DFT code, with other functionals' single points (141 atoms): 1,331 s on 16 vCPUs (AMD EPYC).", "relaxations with a learned potential, and not DFT, 2 runs (141 atoms): 2 to 3 s each on one shared H100.", "a look for atoms to remove, on the learned potential PET-MAD-S (1.6): 2 s on 16 vCPUs (Intel Xeon)."]}